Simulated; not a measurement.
{"material": "GaN with Sr on 12.5% of the cation sites and Zr on 12.5% of the cation sites, stress-free", "wanted": "its permittivity, stiffness and piezoelectric constants", "series": ["GaN with 6 X on cation sites and 6 Zr on cation sites, in a cell of 48 formula units, stress-free: the element X changes", "GaN with 6 Sr on cation sites and 6 X on cation sites, in a cell of 48 formula units, stress-free: the element X changes", "GaN with n Sr on cation sites and n Zr on cation sites, in a cell of 48 formula units, stress-free: the number n changes"], "method": "Plane-wave PAW DFT in our DFT code, at 0 K, in a neutral periodic cell of 48 formula units, Ga36Sr6Zr6N48, with a smooth cutoff centred at 570 eV (510 in HSE06). Structures were searched with the learned potential PET-MAD, and relaxed on the forces of r²SCAN+rVV10. The cations are in one fixed quasi-random arrangement. The cell's a and c are relaxed, and it keeps its hexagonal shape. Values in r²SCAN, PBEsol, LDA and HSE06 are each relaxed again in that functional, on its own lattice. Gaps are between the last filled and the first empty level on four k-points that include Γ, after a search for lower electronic states. Optical permittivities and Born charges are by perturbation theory, on k-points that our DFT code refines. The ions' harmonic response, the stiffness and the Berry phases are by finite differences on a shifted 2×2×2 k-mesh, and in HSE06 on those four points.", "definitions": "Permittivities are relative and at fixed strain, stiffnesses are at fixed field, and piezoelectric constants are the proper ones. All are those of one domain, with no part from moving walls, hopping defects or a change of phase. Axis 3 is c, from a cation to the anion that it bonds along c, and the tensors are averaged about it. d33f = e33/C33 and e31f = e31 − e33·C13/C33 are a clamped film's, kt² = e33²/(e33² + ε₀·ε33·C33), and the sound speed is the longitudinal one at open circuit. The effective polar frequency is that at which one vibration with all the Born charges' strength would give the ions' part of the permittivity. The shifts are means along axis 3, for a field or a strain along it, and linearity is tested only there. Coordinations are Hoppe's effective ones.", "known_errors": ["Mean errors of r²SCAN+rVV10 against measurements at room temperature, with marks that were set beforehand: undoped wurtzites' stiffness, 5% on 15 values (mark 10%); undoped wurtzites' piezoelectric constants, 17% on 6 values (mark 20%); undoped wurtzites' static permittivity, 8% on 5 values (mark 15%); d33 in wurtzite alloys other than AlScN, 57% on 4 values (mark 30%), which misses; their gain in d33, 37% on 6 changes with doping (mark 50%); wurtzites' optical permittivity, 12% on 11 values (mark 10%) and 37% on 5 changes with doping (mark 50%), which misses.", "For GaN alone, the sizes were off by these amounts: static permittivity +0 to +1% (2 values); stiffness −2 to +5% (5 values); optical permittivity +1% (1 value).", "Most alloys' measured values are films' or resonators', and laboratories differ by up to about half, so that error may not all be the method's. Strained films, GaN's piezoelectric constants and hosts other than AlN, GaN and ZnO weren't checked against measurements.", "Against denser k-meshes, in three alloys, the semilocal permittivities, stiffnesses and e33 moved by 0.2% at most, and the shears' e by under 2%.", "In 8 polar cells VASP, along our DFT code's patterns of shifts, differed on average by 12.6% in the ions' part of ε33, 1.2% in e33 and 0.3% in C33.", "In 12 nitride alloys, the standard deviation between two or three quasi-random arrangements was 0 to 8% in e33, 1 to 12% in d33f and 0 to 5% in ε33."], "phases": {"wurtzite": {"static_permittivity_33": {"r²SCAN+rVV10": 13.48, "r²SCAN": 13.61, "PBEsol": 14.34, "LDA": 13.88, "HSE06": 13.14}, "static_permittivity_11": {"r²SCAN+rVV10": 11.92, "r²SCAN": 11.99, "PBEsol": 12.67, "LDA": 12.32, "HSE06": 11.44}, "optical_permittivity_33": {"r²SCAN+rVV10": 6.16, "r²SCAN": 6.13, "PBEsol": 6.8, "LDA": 6.66, "HSE06": 5.66}, "optical_permittivity_11": {"r²SCAN+rVV10": 6.04, "r²SCAN": 6.01, "PBEsol": 6.65, "LDA": 6.53, "HSE06": 5.56}, "e33_C_per_m2": {"r²SCAN+rVV10": 0.97, "r²SCAN": 0.9, "PBEsol": 0.98, "LDA": 1.06, "HSE06": 0.94}, "e31_C_per_m2": {"r²SCAN+rVV10": -0.47, "r²SCAN": -0.42, "PBEsol": -0.45, "LDA": -0.51, "HSE06": -0.41}, "e15_C_per_m2": {"r²SCAN+rVV10": -0.31, "r²SCAN": -0.28, "PBEsol": -0.3, "LDA": -0.33, "HSE06": -0.28}, "d33_pm_per_V": {"r²SCAN+rVV10": 6.4, "r²SCAN": 5.9, "PBEsol": 6.8, "LDA": 7.1, "HSE06": 6.0}, "d31_pm_per_V": {"r²SCAN+rVV10": -3.1, "r²SCAN": -2.8, "PBEsol": -3.2, "LDA": -3.5, "HSE06": -2.8}, "d15_pm_per_V": {"r²SCAN+rVV10": -4.9, "r²SCAN": -4.4, "PBEsol": -4.9, "LDA": -5.2, "HSE06": -4.0}, "d33f_pm_per_V": {"r²SCAN+rVV10": 3.85, "r²SCAN": 3.6, "PBEsol": 4.09, "LDA": 4.15, "HSE06": 3.73}, "e31f_C_per_m2": {"r²SCAN+rVV10": -0.88, "r²SCAN": -0.79, "PBEsol": -0.86, "LDA": -0.96, "HSE06": -0.8}, "thickness_coupling_kt2_percent": {"r²SCAN+rVV10": 3.0, "r²SCAN": 2.6, "PBEsol": 3.1, "LDA": 3.4, "HSE06": 2.9}, "C33_GPa": {"r²SCAN+rVV10": 253, "r²SCAN": 250, "PBEsol": 239, "LDA": 255, "HSE06": 253}, "C11_GPa": {"r²SCAN+rVV10": 247, "r²SCAN": 245, "PBEsol": 235, "LDA": 249, "HSE06": 253}, "C12_GPa": {"r²SCAN+rVV10": 121, "r²SCAN": 118, "PBEsol": 115, "LDA": 124, "HSE06": 119}, "C13_GPa": {"r²SCAN+rVV10": 105, "r²SCAN": 102, "PBEsol": 101, "LDA": 109, "HSE06": 103}, "C44_GPa": {"r²SCAN+rVV10": 63, "r²SCAN": 65, "PBEsol": 61, "LDA": 63, "HSE06": 68}, "sound_speed_along_c_km_per_s": {"r²SCAN+rVV10": 6.74, "r²SCAN": 6.71, "PBEsol": 6.56, "LDA": 6.69, "HSE06": 6.75}, "gap_eV": {"r²SCAN+rVV10": 1.19, "r²SCAN": 1.2, "PBEsol": 0.85, "LDA": 0.99, "HSE06": 2.01}, "lattice_constants_A": {"r²SCAN+rVV10": [3.335, 5.316], "r²SCAN": [3.343, 5.33], "PBEsol": [3.336, 5.318], "LDA": [3.305, 5.269], "HSE06": [3.342, 5.32]}, "what_explains_them_in_r²SCAN+rVV10": {"c_over_a": 1.594, "mean_u": 0.3825, "least_and_most_buckling_of_a_column_A": [0.24, 0.8], "volume_per_cation_site_A3": 25.6, "density_g_per_cm3": 5.752, "by_element": {"Ga": {"coordination": 3.9, "bond_A": 1.962, "bader_charge_e": 1.63, "born_charge_11_33_e": [2.72, 2.81], "shift_against_N_pm_per_MV_per_cm": 0.32, "shift_against_N_pm_per_percent_of_strain": 0.61}, "Zr": {"coordination": 4.0, "bond_A": 2.076, "bader_charge_e": 2.28, "born_charge_11_33_e": [3.79, 4.13], "shift_against_N_pm_per_MV_per_cm": 0.4, "shift_against_N_pm_per_percent_of_strain": 1.79}, "Sr": {"coordination": 4.1, "bond_A": 2.408, "bader_charge_e": 1.44, "born_charge_11_33_e": [2.3, 2.35], "shift_against_N_pm_per_MV_per_cm": 0.44, "shift_against_N_pm_per_percent_of_strain": 2.61}, "N": {"coordination": 3.5, "bond_A": 1.981, "bader_charge_e": -1.69, "born_charge_11_33_e": [-2.8, -2.92]}}, "largest_shear_stress_that_the_held_shape_leaves_GPa": 1.5, "effective_polar_frequency_11_33_per_cm": [473, 441], "ions'_part_of_the_permittivity_33": {"linear": 7.32, "between fields of ±1 MV/cm": 7.33}, "with_the_ions_clamped": {"e33_C_per_m2": -0.85, "C33_GPa": 366}, "ions'_part_of_e33_C_per_m2": {"linear": 1.82, "between strains of ±0.5%": 1.82}}}}, "changes": {"from": "GaN, stress-free", "the wurtzite phase's static permittivity along c": {"r²SCAN+rVV10": 2.94, "r²SCAN": 2.98, "PBEsol": 3.15, "LDA": 3.18, "HSE06": 2.86, "methods_agree_on_the_sign": "yes"}, "the wurtzite phase's e33, in C/m²": {"r²SCAN+rVV10": 0.18, "r²SCAN": 0.17, "PBEsol": 0.23, "LDA": 0.25, "HSE06": 0.17, "methods_agree_on_the_sign": "yes"}, "the wurtzite phase's d33 with its plane clamped, in pm/V": {"r²SCAN+rVV10": 1.89, "r²SCAN": 1.78, "PBEsol": 2.13, "LDA": 2.17, "HSE06": 1.81, "methods_agree_on_the_sign": "yes"}, "the wurtzite phase's thickness coupling kt², in %": {"r²SCAN+rVV10": 1.4, "r²SCAN": 1.2, "PBEsol": 1.6, "LDA": 1.7, "HSE06": 1.3, "methods_agree_on_the_sign": "yes"}, "the wurtzite phase's C33, in GPa": {"r²SCAN+rVV10": -151, "r²SCAN": -149, "PBEsol": -143, "LDA": -154, "HSE06": -148, "methods_agree_on_the_sign": "yes"}}, "r²SCAN+rVV10_structure_of_the_wurtzite_phase": {"cell_A": [[10.004, 0.0, 0.0], [0.0, 11.551, 0.0], [0.0, 0.0, 10.632]], "fractional_positions": {"Ga": "0.9968 0.9995 0.9965; 0.1568 0.2570 0.0026; 0.9992 0.1621 0.2493; 0.1573 0.4105 0.2507; 0.9957 0.9996 0.5028; 0.1471 0.2607 0.4990; 0.9898 0.1691 0.7460; 0.1508 0.4169 0.7454; 0.9977 0.4985 0.9940; 0.9978 0.6706 0.2594; 0.1588 0.9267 0.2635; 0.9908 0.5023 0.5066; 0.1512 0.7536 0.5031; 0.9884 0.6643 0.7425; 0.1560 0.9088 0.7452; 0.3274 0.1793 0.2606; 0.5071 0.4105 0.2627; 0.5121 0.2517 0.4941; 0.3242 0.4933 0.0192; 0.5081 0.7372 0.0019; 0.5103 0.9273 0.2650; 0.5165 0.7488 0.4990; 0.5094 0.8980 0.7433; 0.8357 0.2504 0.9904; 0.6735 0.1582 0.2598; 0.6774 0.9949 0.5064; 0.8348 0.2447 0.5034; 0.6722 0.1644 0.7363; 0.8383 0.4151 0.7479; 0.6734 0.5012 0.9996; 0.8347 0.7490 0.9917; 0.8381 0.9241 0.2565; 0.6818 0.5023 0.5063; 0.8379 0.7545 0.5043; 0.6832 0.6679 0.7451; 0.8446 0.9137 0.7466", "Zr": "0.1434 0.7483 0.0053; 0.5058 0.2655 0.0151; 0.3316 0.6717 0.2372; 0.3239 0.4890 0.4811; 0.8415 0.4103 0.2471; 0.6765 0.6732 0.2466", "Sr": "0.3367 0.9970 0.0020; 0.3393 0.0104 0.4923; 0.3159 0.1583 0.7420; 0.5047 0.4107 0.7456; 0.3356 0.6784 0.7584; 0.6699 0.0005 0.9808", "N": "0.0001 0.0031 0.1859; 0.1554 0.2516 0.1891; 0.9959 0.1635 0.4347; 0.1351 0.4189 0.4297; 0.0005 0.0069 0.6876; 0.1241 0.2663 0.6773; 0.9982 0.1662 0.9367; 0.1616 0.4211 0.9412; 0.0069 0.5093 0.1834; 0.1535 0.7604 0.2020; 0.9924 0.6622 0.4403; 0.1363 0.9061 0.4376; 0.9937 0.5027 0.6905; 0.1311 0.7546 0.6813; 0.9847 0.6539 0.9309; 0.1412 0.9056 0.9322; 0.3341 0.0076 0.2372; 0.5091 0.2479 0.2128; 0.3262 0.2257 0.4348; 0.5236 0.4214 0.4452; 0.3329 0.9537 0.7113; 0.5185 0.2231 0.6643; 0.3310 0.2052 0.9627; 0.4976 0.4381 0.9752; 0.3320 0.4862 0.2151; 0.5063 0.7619 0.1919; 0.3320 0.6745 0.4380; 0.5357 0.9011 0.4386; 0.2993 0.4859 0.6622; 0.5379 0.7455 0.6726; 0.3263 0.6606 0.0049; 0.5016 0.8730 0.9192; 0.6725 0.0004 0.2079; 0.8334 0.2404 0.1826; 0.6759 0.1619 0.4406; 0.8354 0.4115 0.4406; 0.6782 0.9953 0.6956; 0.8316 0.2522 0.6866; 0.6686 0.2028 0.9180; 0.8361 0.4159 0.9434; 0.6682 0.4973 0.1920; 0.8468 0.7584 0.1846; 0.6820 0.6619 0.4369; 0.8379 0.9154 0.4422; 0.7008 0.5129 0.6838; 0.8370 0.7538 0.6869; 0.6745 0.6597 0.9450; 0.8616 0.8996 0.9275"}}, "run_times": ["one phase's search with PET-MAD, and its r²SCAN+rVV10 relaxations in our DFT code, 2 runs (96 atoms): 257 to 574 s each on 8 vCPUs (Intel Xeon).", "r²SCAN+rVV10 relaxations and responses to fields and strains, for 1 phase, in our DFT code (96 atoms): 8,075 s on 16 vCPUs (Intel Xeon).", "the phases relaxed again in r²SCAN, in our DFT code, with steps from PET-MAD (96 atoms): 82 s on 8 vCPUs (Intel Xeon).", "r²SCAN relaxations and responses to fields and strains, for 1 phase, in our DFT code (96 atoms): 7,315 s on 16 vCPUs (Intel Xeon).", "the phases relaxed again in PBEsol, in our DFT code, with steps from PET-MAD (96 atoms): 123 s on 8 vCPUs (Intel Xeon).", "PBEsol relaxations and responses to fields and strains, for 1 phase, in our DFT code (96 atoms): 2,857 s on 16 vCPUs (AMD EPYC).", "the phases relaxed again in LDA, in our DFT code, with steps from PET-MAD (96 atoms): 133 s on 8 vCPUs (Intel Xeon).", "LDA relaxations and responses to fields and strains, for 1 phase, in our DFT code (96 atoms): 4,730 s on 16 vCPUs (Intel Xeon).", "HSE06 relaxations and responses to fields and strains, for 1 phase, in our DFT code (96 atoms): 19,976 s on 16 vCPUs (Intel Xeon)."]}